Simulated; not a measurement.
{"material": "amorphous Zn₇₀Mg₂₅In₅ oxide", "family": "amorphous oxide semiconductors", "design": {"base": "Zn", "second": "In", "second_percent": 5, "third": "Mg", "third_percent": 25, "fourth": null, "fourth_percent": 0}, "nominal_atomic_percent": {"In": 2.47, "Mg": 12.35, "O": 50.62, "Zn": 34.57}, "method": "One cell of this glass, which learned potentials quenched from the melt and DFT then relaxed. One cell's values scatter about the glass's. Springs kept the hot anions from pairing. So fast a quench leaves more disorder than a real glass has, and the composition may really crystallise or unmix. VASP then calculated the cells in r²SCAN+rVV10 at one k-point, without spin. A cell counts as relaxed if no force is over 0.15 eV/Å. A learned potential proposes how the ions follow a strain or a field, and directions in which it slides are pinned. That can leave one cell's modulus a fifth too high. The moduli are Voigt's averages, an upper bound. Neighbours are counted within 1.32 times the cation's usual distance to its three nearest anions, and their means are over the cations. The mean bond length averages each kind of bond's median. The formation energy is from the elements' crystals and molecules, whose runs had their own cutoff and k-meshes, with no correction. The electrons' responses are plain r²SCAN's. ε∞ is from our DFT code, by perturbation theory on a 3×3×3 mesh, with the cells as VASP had relaxed them. The ions' part of κ is VASP's, with Born charges from a finite field at one k-point. The spectrum is VASP's, of independent electrons on a 3×3×3 mesh, with the empty bands raised by HSE06's shift. Tauc's line is fitted where α is 30,000 to 200,000 per cm, and no gap is given where it ends well below the cells' lowest transitions. The index is at 633 nm, from our DFT code's ε∞, with that spectrum's dispersion.", "check_against_measurements": {"summary": "Against measurements on dense films and bulk glasses of oxides and oxynitrides, this method's mean error, and its root-mean-square error in a change, were: density 1% low and 5% (45 cases); Young's modulus 18% low and 21% (29 cases); index 1% high and 3% (34 cases); dielectric constant κ 3% low and 37% (76 cases); Tauc gap 13% low and 23% (31 cases, and 1 with no value). Over amorphous materials of all sorts, they were 1% high and 2% for 50 bond lengths, and 1% high and 13% for 53 coordination numbers. No formation energy or thermal conductivity was compared. Those cases had ε∞ from VASP's finite field at one k-point, so the index and κ with our DFT code's ε∞ haven't been compared with measurements.", "properties": {"density": {"bar": "met", "least_change_taken_as_resolved": "12%"}, "Young's modulus": {"bar": "missed, with an error in a change of 21% (23% among films), against a bar of 11% and 64% for predicting no change", "least_change_taken_as_resolved": "26%"}, "refractive index": {"bar": "missed, with an error in a change of 4.1% among films, against a bar of 3.5% and 19% for predicting no change", "least_change_taken_as_resolved": "7%"}, "dielectric constant κ": {"bar": "missed, with an error in a change of 37% (45% among films), against a bar of 15% and 90% for predicting no change", "least_change_taken_as_resolved": "57%"}, "mean bond length": {"bar": "missed, with an error in a change of 2.7% among films, against a bar of 2% and 22% for predicting no change", "least_change_taken_as_resolved": "4%"}, "mean coordination number": {"bar": "missed, with an error in a change of 13% (15% among films), against a bar of 10% and 69% for predicting no change", "least_change_taken_as_resolved": "17%"}}}, "atoms_in_the_cell": {"In": 4, "Mg": 12, "O": 53, "Zn": 35}, "density_g_per_cm3": 5.06, "youngs_modulus_gpa": 98.447, "mean_coordination": 4.235, "mean_bond_length_angstrom": 2.008, "formation_energy_ev_per_atom": -1.831, "static_dielectric_constant": 10.508, "refractive_index": 2.046, "bulk_modulus_gpa": 106.868, "shear_modulus_gpa": 36.557, "electronic_dielectric_constant": 3.949, "hse06_gap_between_levels_at_gamma_ev": 2.562, "failures": [], "structure_from_the_learned_potential": {"cubic_cell_side_angstrom": 10.873, "positions_angstrom": {"In": [[6.311, 10.829, 1.532], [7.977, 4.407, 9.583], [9.986, 2.643, 4.304], [6.793, 7.927, 9.846]], "Mg": [[3.962, 6.931, 5.748], [1.552, 0.798, 3.041], [7.118, 1.113, 9.462], [3.827, 4.077, 6.044], [2.817, 2.218, 8.791], [3.686, 10.0, 3.66], [6.09, 5.971, 1.009], [5.221, 9.721, 7.072], [5.993, 8.738, 4.448], [9.755, 9.489, 0.021], [7.077, 2.97, 1.981], [5.563, 2.438, 7.746]], "O": [[8.323, 10.252, 1.258], [2.72, 2.646, 6.857], [9.388, 9.85, 6.255], [6.739, 8.707, 7.857], [9.849, 5.029, 1.998], [7.03, 4.476, 3.356], [2.654, 8.663, 0.646], [2.623, 0.29, 9.377], [6.796, 5.914, 8.69], [8.363, 1.652, 5.388], [3.432, 1.037, 4.166], [1.282, 7.77, 8.831], [1.77, 9.592, 3.35], [5.962, 1.622, 2.978], [0.725, 2.673, 2.155], [4.464, 3.386, 9.1], [4.829, 6.71, 10.39], [8.831, 0.446, 8.841], [4.032, 8.879, 5.256], [7.608, 7.212, 0.918], [3.903, 8.865, 8.375], [6.373, 1.643, 0.314], [0.708, 4.146, 4.741], [8.923, 8.477, 9.531], [9.12, 7.042, 7.029], [0.057, 0.199, 0.22], [3.774, 3.666, 1.481], [0.454, 4.989, 7.589], [1.671, 10.36, 6.544], [1.889, 7.169, 5.832], [6.128, 10.495, 5.485], [2.83, 0.932, 1.491], [6.764, 4.268, 0.439], [9.993, 6.644, 4.412], [9.742, 5.68, 9.865], [1.721, 6.22, 2.626], [9.518, 2.993, 10.202], [5.46, 2.931, 5.873], [5.54, 0.576, 8.304], [4.941, 6.657, 2.372], [5.611, 9.487, 10.837], [7.977, 8.926, 4.023], [1.405, 2.946, 9.904], [10.714, 1.933, 7.463], [3.72, 5.655, 7.322], [5.265, 9.504, 2.721], [8.893, 2.245, 2.466], [0.5, 1.153, 4.662], [3.887, 5.23, 4.514], [6.045, 6.971, 5.444], [8.875, 4.209, 5.295], [7.374, 2.835, 8.324], [10.313, 8.171, 1.397]], "Zn": [[0.912, 3.37, 6.598], [8.466, 8.487, 2.248], [2.081, 9.55, 8.216], [8.759, 5.389, 3.589], [4.473, 10.423, 9.556], [1.284, 8.125, 2.056], [0.81, 4.527, 2.693], [8.0, 10.663, 5.053], [5.395, 1.24, 4.847], [0.153, 4.285, 9.418], [10.763, 0.272, 6.345], [4.848, 5.403, 8.864], [9.943, 3.332, 1.122], [4.127, 2.041, 2.527], [3.197, 7.735, 9.833], [1.902, 6.35, 7.612], [5.128, 3.192, 0.009], [9.303, 8.153, 5.322], [4.506, 8.292, 1.334], [8.482, 9.608, 7.972], [9.585, 0.795, 1.491], [3.483, 5.36, 2.583], [10.195, 7.245, 8.7], [2.13, 2.666, 0.761], [5.733, 5.725, 4.002], [1.027, 6.177, 4.511], [9.524, 6.505, 0.743], [2.352, 1.136, 5.749], [9.925, 5.484, 6.251], [1.967, 8.962, 5.229], [7.155, 3.37, 5.12], [7.14, 6.931, 7.017], [8.74, 1.89, 7.327], [10.547, 1.423, 9.477], [2.032, 10.523, 0.26]]}}, "structure_relaxed_by_dft": {"cubic_cell_side_angstrom": 10.846, "positions_angstrom": {"In": [[6.304, 10.805, 1.539], [7.95, 4.386, 9.557], [9.955, 2.64, 4.286], [6.772, 7.899, 9.82]], "Mg": [[3.944, 6.926, 5.739], [1.547, 0.802, 3.041], [7.107, 1.109, 9.431], [3.812, 4.075, 6.022], [2.803, 2.213, 8.768], [3.669, 9.975, 3.649], [6.077, 5.949, 1.017], [5.201, 9.695, 7.053], [5.975, 8.716, 4.434], [9.722, 9.467, 0.014], [7.058, 2.963, 1.98], [5.538, 2.434, 7.722]], "O": [[8.309, 10.232, 1.254], [2.727, 2.644, 6.844], [9.369, 9.818, 6.234], [6.707, 8.678, 7.841], [9.838, 5.003, 1.991], [7.014, 4.469, 3.34], [2.656, 8.645, 0.654], [2.622, 0.299, 9.36], [6.773, 5.896, 8.68], [8.337, 1.65, 5.364], [3.426, 1.037, 4.164], [1.274, 7.752, 8.836], [1.753, 9.576, 3.343], [5.952, 1.624, 2.974], [0.715, 2.641, 2.143], [4.44, 3.37, 9.081], [4.807, 6.685, 10.384], [8.811, 0.438, 8.799], [4.018, 8.862, 5.243], [7.59, 7.185, 0.913], [3.894, 8.835, 8.353], [6.359, 1.631, 0.307], [0.717, 4.131, 4.717], [8.895, 8.45, 9.504], [9.091, 7.02, 7.006], [0.064, 0.192, 0.208], [3.762, 3.659, 1.477], [0.459, 4.98, 7.569], [1.656, 10.341, 6.542], [1.873, 7.155, 5.824], [6.117, 10.46, 5.476], [2.838, 0.925, 1.502], [6.743, 4.25, 0.443], [9.985, 6.638, 4.378], [9.712, 5.652, 9.835], [1.72, 6.2, 2.59], [9.466, 2.954, 10.168], [5.443, 2.941, 5.853], [5.524, 0.573, 8.271], [4.942, 6.654, 2.379], [5.613, 9.466, 10.812], [7.947, 8.897, 4.006], [1.392, 2.929, 9.878], [10.689, 1.944, 7.444], [3.712, 5.639, 7.302], [5.252, 9.49, 2.719], [8.863, 2.237, 2.464], [0.497, 1.157, 4.653], [3.854, 5.232, 4.502], [6.023, 6.957, 5.431], [8.859, 4.207, 5.288], [7.345, 2.828, 8.293], [10.285, 8.154, 1.38]], "Zn": [[0.917, 3.366, 6.572], [8.448, 8.461, 2.239], [2.073, 9.529, 8.207], [8.736, 5.39, 3.575], [4.467, 10.395, 9.539], [1.272, 8.108, 2.044], [0.825, 4.5, 2.668], [7.983, 10.633, 5.028], [5.392, 1.237, 4.845], [0.135, 4.256, 9.384], [10.724, 0.275, 6.333], [4.825, 5.382, 8.854], [9.907, 3.316, 1.102], [4.113, 2.049, 2.544], [3.188, 7.712, 9.819], [1.901, 6.341, 7.603], [5.113, 3.164, 0.01], [9.274, 8.127, 5.305], [4.512, 8.278, 1.325], [8.449, 9.57, 7.937], [9.577, 0.794, 1.491], [3.485, 5.361, 2.563], [10.165, 7.22, 8.676], [2.128, 2.643, 0.752], [5.715, 5.705, 4.0], [1.047, 6.166, 4.479], [9.509, 6.479, 0.739], [2.344, 1.134, 5.746], [9.921, 5.482, 6.226], [1.942, 8.948, 5.223], [7.141, 3.378, 5.117], [7.116, 6.899, 6.999], [8.713, 1.883, 7.301], [10.532, 1.409, 9.44], [2.033, 10.494, 0.271]]}}, "run_times": ["r²SCAN response to a field in our DFT code, 4 runs (97 to 104 atoms): 25 to 29 s each on one H100."]}